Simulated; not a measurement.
{"formula": "BaSr2MoN4", "space_group": "Pmn2_1", "property": "second-order optical susceptibility", "method": {"name": "r²SCAN perturbation theory to third order, for the electrons at low frequency with the ions held", "program": "The DFT code, with our own scripts for the figures over directions", "known_error": "In our tests on 17 crystals with gaps over 1.5 eV in r²SCAN, a main entry was typically 15% from the one measured with infrared light and at worst 3 times it, in NaNO₂, and small entries were far rougher."}, "notes": ["The response has local fields but no excitons, and keeps r²SCAN's own gap, which is about 2.6 eV on its k-mesh, though a mesh can miss the band edges.", "d is half of χ⁽²⁾, in Voigt's notation with x, y and z along a, b and c. Symmetry, and Kleinman's at low frequency, gives the entries that aren't listed, and all change sign in the inverted crystal.", "A powder's d is Kurtz and Perry's root mean square over orientations, which ignores phase matching. The largest d is a size, without its sign.", "Miller's ratio is the powder's d over the cube of the mean linear susceptibility.", "The remaining notes are on the crystal's structure and ground state.", "The gap in r²SCAN is typically 20 to 30% too narrow, by our tests."], "structure": {"cell": {"a": 8.164, "b": 6.76, "c": 5.87}, "sites": [["Ba", "2a", 0, 0.1466, 0], ["Sr", "4b", 0.2439, 0.3244, 0.4931], ["Mo", "2a", 0, 0.8122, 0.4666], ["N", "2a", 0, 0.0862, 0.5237], ["N", "2a", 0, 0.7944, 0.1519], ["N", "4b", 0.1937, 0.6887, 0.5668]], "relaxed_in": "r²SCAN", "starting_structure": "a calculated one from the Alexandria database"}, "values": {"powder_d_pm_per_V": 8.89, "largest_d_with_pump_and_harmonic_polarised_alike_pm_per_V": 14.0, "light_polarised_for_that_d": "along c", "d_pm_per_V": {"d33": -14.0, "d32": 9.06, "d31": 8.48}, "refractive_indices_for_light_polarised": {"along a": 2.259, "along b": 2.213, "along c": 2.245}, "miller_ratio_pm_per_V": 0.137}, "ground_state": {"method": "r²SCAN", "program": "dft", "energy_above_hull_meV_per_atom": 80, "magnetic_order": "none"}, "run_times": {"this_property": ["r²SCAN DFPT Raman tensors and χ⁽²⁾ with their ground state (16 atoms, 48 k-points, further k-points of its own for the field's response): 7.0 min on 16 vCPUs (Intel Xeon)."]}}